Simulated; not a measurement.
{"formula": "SrBiO(BO3)", "space_group": "P2_1/c", "property": "spin–orbit splittings at the band edges", "method": {"name": "r²SCAN with spin–orbit coupling", "program": "dft", "known_error": "In our tests on 11 semiconductors with no atom heavier than tellurium, r²SCAN's split-off energies were typically 5% under the measured ones (in Carrier and Wei, arXiv:cond-mat/0403409), while its gaps are usually too narrow, and its spin splittings have had only one test against measurement (Sakano et al., arXiv:1205.3005)."}, "notes": ["The bands, and so the gap, were made self-consistent with spin–orbit coupling, with no atom moved.", "The crystal has an inversion, which with time reversal keeps every level twofold, so no band's spins are split.", "Coordinates of k are in the reciprocal axes of the conventional cell.", "The remaining notes are on the crystal's structure and ground state.", "With spin–orbit coupling a gap in r²SCAN is usually too narrow, so it needn't be nearer the real one than the gap without."], "values": {"r²SCAN_gap_without_the_coupling_eV": 3.96, "r²SCAN_gap_with_the_coupling_eV": 3.55, "valence_top_at": "near k = (0, 0.33, 0)", "conduction_bottom_at": "zone-boundary point k = (0.5, 0, 0)", "valence_spin_splitting_meV": 0, "valence_spin_splitting_coefficient_α_eV_Å": 0, "conduction_spin_splitting_meV": 0, "conduction_spin_splitting_coefficient_α_eV_Å": 0}, "structure": {"cell": {"a": 7.743, "b": 6.599, "c": 11.046, "beta": 134.41}, "sites": [["Sr", "4e", 0.0371, 0.0314, 0.3213], ["Bi", "4e", 0.3077, 0.0168, 0.145], ["B", "4e", 0.4856, 0.2487, 0.4684], ["O", "4e", 0.0184, 0.6431, 0.5949], ["O", "4e", 0.2814, 0.2366, 0.7942], ["O", "4e", 0.2882, 0.7066, 0.4682], ["O", "4e", 0.4568, 0.1866, 0.5716]], "relaxed_in": "r²SCAN", "starting_structure": "a guess, made by putting other elements into another crystal's structure, and relaxing or resizing it with learned potentials"}, "ground_state": {"method": "r²SCAN", "program": "dft", "energy_above_hull_meV_per_atom": 0, "magnetic_order": "none"}, "notes_on_the_results": {"notes": ["Without the coupling, neither edge is a threefold level that lies clear of the other bands, so no split-off energy is given.", "The remaining notes are on the crystal's structure and ground state.", "Without spin–orbit coupling, a wide gap in r²SCAN of an oxide of Bi is typically within about 10% of the measured edge of absorption."]}, "run_times": {"this_property": ["r²SCAN+SOC single point with band energies (28 atoms, 24 k-points, with a search for the band edges over many further k-points): 26 s on 16 vCPUs (AMD EPYC)."]}}